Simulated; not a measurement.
{"formula": "Y2RuIrIn", "space_group": "Imm2", "property": "phonon-limited electrical resistivity", "method": {"name": "Harmonic phonons and their coupling to the electrons by linear response in PBEsol, with spin–orbit coupling, and then the Boltzmann equation, whose result our own script scales to the converged plasma energy", "program": "dft", "known_error": "In our tests on 16 heavy metals it gave 0.6 to 1.3 times the measured resistivities, and typically 0.85 times."}, "notes": ["The mesh of phonons stands for a supercell 12 Å wide. The electrons' smearing of 0.4 eV, with which the phonons were calculated, can hide a weak charge-density wave. For the sums over the Fermi surface, the phonons and their coupling were interpolated onto a much denser mesh.", "The resistivity that is given without an axis is the inverse of the conductivity's mean over directions, the mean free path is a mean too, and the plasma energy a root mean square.", "In our tests on 19 superconductors, which were without spin–orbit coupling, λ in PBEsol missed the value inferred from experiment by a factor of 1.4 on average.", "It's in PBEsol since we don't run r²SCAN's linear response with spin–orbit coupling."], "caution": "Some of these results are doubtful; see the notes after them.", "structure": {"cell": {"a": 4.382, "b": 8.371, "c": 5.868}, "sites": [["Y", "4d", 0, 0.291, 0], ["Ru", "2a", 0, 0, 0.2928], ["Ir", "2a", 0, 0, 0.711], ["In", "2b", 0, 0.5, 0.506]], "relaxed_in": "r²SCAN", "starting_structure": "a calculated one from the Open Quantum Materials Database"}, "values": {"resistivity_300K_microohm_cm": 51, "resistivity_by_axis_300K_microohm_cm": {"a": 52, "b": 48, "c": 55}, "resistivity_rise_300K_percent_per_K": 0.35, "resistivity_77K_microohm_cm": 9.6, "resistivity_of_8nm_wire_along_best_of_three_axes_300K_microohm_cm": 69, "current_weighted_mean_free_path_300K_nm": 5.0, "drude_lifetime_300K_fs": 11, "electronic_thermal_conductivity_by_wiedemann_franz_300K_W_per_m_K": 14, "plasma_energy_eV": 2.9, "plasma_energy_by_axis_eV": {"a": 3.0, "b": 3.0, "c": 2.9}, "root_mean_square_fermi_speed_1e6_m_per_s": 0.35, "states_of_both_spins_at_fermi_level_per_eV_per_atom": 0.56, "electron_phonon_coupling_lambda": 0.44, "transport_electron_phonon_coupling": 0.42, "phonon_energy_below_which_half_of_the_transport_coupling_lies_meV": 13, "phonon_energy_below_which_half_of_the_resistivity_at_77K_lies_meV": 11}, "ground_state": {"method": "r²SCAN", "program": "dft", "energy_above_hull_meV_per_atom": 9, "magnetic_order": "none"}, "notes_on_the_results": {"notes": ["The values aren't for the structure given, but for the one to which it relaxes again in PBEsol without spin–orbit coupling, where its volume is 2.8% smaller.", "In μΩ cm, the resistivity is 1207 times the transport coupling, λ_tr, over the square of the plasma energy in eV, times 0.97 for how fully 300 K excites the phonons, and times 0.90 for the rest: the current favours the states that scatter least, and the bands change within kT of the Fermi level. The rise with temperature and the value at 77 K are by Ziman's formula, which at 77 K lay 10 to 80% above the full Boltzmann equation in our tests.", "The wire is a square one along b, the best of three directions at right angles, whose walls scatter every electron diffusely. Wires in other directions may differ: in our two tests on cubic metals, they gave up to 7% more in NiAl, and about twice as much in ReO₃.", "The mean free path isn't scaled to the converged plasma energy, and its convergence with the mesh for the Fermi surface wasn't checked. With an eighth of the points on the mesh for the Fermi surface, the resistivity comes out within 1%, and the wire's differs by 1%. The full mesh's density of states is within 3% of the converged one. The phonons' own mesh wasn't refined. At q = (0, 0.5, 0.5) and q = (0.5, 0.5, 0) in the reciprocal axes of the cell that is given, where a distortion would double the primitive cell, the phonons are merely interpolated, so an instability there could be missed."]}, "run_times": {"this_property": ["PBEsol single point, 2 runs (5 atoms): 6 s (96 k-points) and 24 s (864 k-points) on 4 vCPUs (Intel Xeon).", "PBEsol relaxation (5 atoms, 432 k-points, 6 steps): 29 s on 4 vCPUs (Intel Xeon).", "PBEsol+SOC DFPT electron–phonon coupling with its ground state, Boltzmann resistivity and Eliashberg equations (5 atoms, 432 k-points, 16-point q-mesh, 8,192-point fine k- and q-mesh): 4.9 h on 60 vCPUs (Intel Xeon).", "Together these used 297 vCPU-hours."]}}